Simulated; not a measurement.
{"formula": "DyCu4Ag", "space_group": "F-43m", "property": "surface energy and work function", "of": {"face": "(1 1 0)", "termination": "half a plane of Cu, with DyCu2Ag at 1.26 Å beneath it as cut"}, "method": {"name": "r²SCAN on a slab", "program": "our DFT code", "known_error": "In our r²SCAN tests, work functions were 0.2 eV too low on average and up to 0.7 (37 faces of 16 crystals), and five elements' mean surface energies within 21% of measurement; compounds' are untested."}, "notes": ["The surface stress is rough: in our test on one face of a metal, it went from 0.8 to 1.9 N/m with the mesh and the thickness.", "The cut leaves half of one plane on each side, and a face that ends in a whole plane can have very different values.", "The cut breaks 22.6 Cu–Ag (2.93 Å), 17.0 Cu–Cu (2.48 Å), 17.0 Dy–Cu (2.93 Å) and 5.7 Dy–Ag (3.06 Å) bonds per nm², for the two new faces together.", "The slab is bare and stoichiometric. A learned potential (PET-OMat) chose its cut and starting positions, from which r²SCAN relaxed it. A reconstruction may have been missed, and no other thickness was tried.", "The remaining notes are on the crystal's structure and ground state.", "Dy is calculated as trivalent, with its 4f electrons held in the core, so their moment and levels are left out. Its PAW file is pslibrary's, regenerated with an added f projector that was set by agreement with VASP."], "structure": {"cell": {"a": 7.068}, "sites": [["Dy", "4a", 0, 0, 0], ["Cu", "16e", 0.6239, 0.6239, 0.6239], ["Ag", "4c", 0.25, 0.25, 0.25]], "relaxed_in": "r²SCAN", "starting_structure": "a calculated one from the Materials Project", "slab": {"atoms": 30, "thickness_A": 12.5, "surface_cell": {"a": 5.0, "b": 7.07, "gamma": 90.0}}}, "values": {"surface_energy_J_per_m2": 1.65, "work_function_eV": 4.15, "tensile_surface_stress_averaged_over_directions_N_per_m": 1.0, "outer_atoms_move_out_from_slab_middle_A": {"Cu": -0.18}}, "ground_state": {"method": "r²SCAN", "program": "our DFT code", "energy_above_hull_meV_per_atom": 0, "magnetic_order_without_4f_moments": "none"}, "notes_on_the_results": {"notes": ["Another cut of this face gives 1.65 J/m², as the mean of its two sides."]}, "run_times": {"this_property": ["The learned potential PET-OMat, first guess at the structure, which DFT may not use (6 atoms): 10 s on 4 vCPUs (Intel Xeon).", "The learned potential PET-OMat, screening and relaxations of candidate slabs, 3 runs (at most 112 atoms): from 43 s (1 face) to 3.4 min (7 faces) on 16 vCPUs, summing to 4.9 min.", "Our DFT code, r²SCAN relaxation in a fixed cell, 7 runs (cell with vacuum): from 25 s (24 atoms, 64 k-points, 5 steps) to 2.0 min (48 atoms, 32 k-points, 4 steps) on 16 vCPUs (AMD EPYC), summing to 6.5 min.", "Our DFT code, r²SCAN single point, 9 runs: from 33 s (24 atoms, 121 k-points, cell with vacuum) to 1.8 min (48 atoms, 66 k-points, cell with vacuum) on 16 vCPUs (AMD EPYC), summing to 9.0 min.", "Our DFT code, r²SCAN single point, 3 runs (6 atoms): from 74 s (1,936 k-points) to 2.6 min (2,288 k-points) on 4 vCPUs (AMD EPYC), summing to 5.3 min.", "Together these used 5.8 vCPU-hours.", "These runs were for 7 cuts of its faces together."]}}